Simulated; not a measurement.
{"step": "CH3CH2OH* → CH2CH2OH* + H*", "covered_by": "F*, 12 in the cell, or 11.6 a nm²", "face": "Ir(111)", "about": "Part of a network of reactions for the thermal atomic layer deposition of Ir on itself. The slab was cut from the crystal at rev-vdW-DF2's lattice (a = 3.859 Å), and is 11.1 Å thick, with its lowest 67% of atoms held. In rev-vdW-DF2's tests of this slab with Cl, CO and an adatom, a finer k-mesh than the energies' moved an energy of adsorption by up to 0.02 eV (1.0%), a wider cell (where the site was the same) by 0.05 eV (2.3%), and more held layers by 0.06 eV (2.9%), where the percentages are of those energies' mean size.", "method": "Plane-wave PAW DFT in our DFT code. rev-vdW-DF2 made the structures and vibrations, from starts that learned potentials proposed, and r²SCAN+rVV10, optB88-vdW and RPBE are single points on those structures. optB88-vdW is close kin to rev-vdW-DF2, so their agreement shows little. RPBE has no dispersion, so it binds large fragments too weakly, to the slab and to each other. A star marks what is adsorbed. Energies are electronic, with no zero-point energy unless they say so. PET-MAD ran with D3 dispersion. The slab is Ir96, with its lowest 64 atoms held, in a cell of 1.03 nm² by 27.5 Å, with a dipole correction. Its k-mesh is 2×2 shifted for structures and 3×3 shifted for energies, which are extrapolated from a Gaussian smearing of 0.2 eV. Each energy had a search for lower electronic states. rev-vdW-DF2's also tested for a magnet, and the other methods have spin only where it found one. In a bond or a structure the slab's atoms are marked (s) and the layer's (l), and z is from the slab's highest atom under the layer alone. Atoms count as bonded within 1.22 times the sum of their covalent radii plus 0.1 Å, and hollows of different stacking aren't told apart. Wavenumbers are with the slab held still, so by the reduced mass the stretch of a bond to one of its atoms is too low, by up to about half where that atom is much the lighter. The layer is held still too, so the stretch of a heavy atom's bond to one of its light atoms can be several times too low. The layer's copies are spectators, and whatever the equation names is added to them. Every structure has that same count, which stay whole on the slab but are arranged anew, and its energy is taken against the layer alone, as its own search arranged it, which needn't be the lowest way. What is added can squeeze the spectators into the rest of a small cell, which can cost more than on a wide face at this coverage. Only a metal atom that is added, bare or in a complex, may bond to spectators, and not if one of its ligands is their like. Any other bond to one counts as another species, and so as another step. Whether such a layer would form, or last at a process's temperature, isn't tested here. Each reactant and product is at its lowest found, in a cell of its own with the whole layer.", "the_layer_alone_in_rev-vdW-DF2": {"copies_by_their_bonds": {"F to 1 Ir": 12}}, "search": "The learned potential PET-MAD began 18 scans and 40 guesses with the bonds half made, tried tops in 64 further arrangements of the spectators, and refined the lowest. DFT tried 3 of its lowest paths, and a lower one may exist. Moves between sites, of the spectators too, are taken to be faster than the step.", "known_errors": ["Against 15 barriers of small molecules on Ru, Rh, Ir and NiAl, derived from measurements (three are those of functionals that match molecular beams, one of them RPBE), the mean absolute error was 0.41 eV (46% of the mean size) in rev-vdW-DF2, 0.50 (55%) in r²SCAN+rVV10, 0.35 (39%) in optB88-vdW and 0.16 (18%) in RPBE. On average rev-vdW-DF2 put the 7 from the gas 0.56 eV (77%) too low, the 5 splittings on the surface 0.29 eV (31%) too low and the 3 recombinations 0.28 eV (22%) too high. In rev-vdW-DF2, 29 differences between them of over 0.2 eV (0.87 on average) were 58% off, and 86% had the right sign. So rev-vdW-DF2 missed our pass mark (0.2 eV and 25%, with differences under 50% off and 85% right in sign). RPBE met it. Trends between faces are barely tested. No measured case had a halogen, a precursor or a large ligand, or was on Mo or a silicide.", "That check is of clean faces. Among spectators only two values were checked, water's binding among O on Ru and CO's barrier to burning among O on Rh (with 0.44 of a layer, against the measured 0.5), and the mean absolute error was 0.18 eV (20% of the mean size) in rev-vdW-DF2, 0.33 (37%) in r²SCAN+rVV10, 0.18 (21%) in optB88-vdW and 0.27 (30%) in RPBE. These are too few for a pass.", "A lower arrangement may exist. A fragment that is no step's reactant has seldom had such a start.", "Of 161 random states and tops on covered faces, a search twice as long from another seed found one lower by over 0.1 eV for 29 (18%), by 1.12 eV at most, and only a higher one for 25. It found one for 1 of the 2 that had none.", "In 14 random cases with no spin in the narrower cells, VASP's r²SCAN+rVV10 gave the saddles' heights over their two ends within 0.008 eV of this program's on average (1.0% of their mean size), and 0.04 eV at worst."], "outcome": "The top is a saddle that was converged on DFT's forces, with a negative curvature along its mode. DFT relaxations from its two sides gave the structures before and after it. Those could stop at 0.05 eV/Å, so either may be a shelf and no true minimum.", "top_above_the_reactants_eV": {"covered": {"rev-vdW-DF2": 0.5, "r²SCAN+rVV10": 0.45, "optB88-vdW": 0.61, "RPBE": 0.75, "range": "0.30 eV, 52% of their mean size (0.16 eV without RPBE)"}, "clean": {"rev-vdW-DF2": 0.63, "r²SCAN+rVV10": 0.55, "optB88-vdW": 0.74, "RPBE": 0.9}}, "top_above_the_free_molecule_eV": {"covered": {"rev-vdW-DF2": -1.66, "r²SCAN+rVV10": -2.09, "optB88-vdW": -1.64, "RPBE": -0.08, "range": "2.01 eV, 147% of their mean size (0.45 eV without RPBE)", "signs": "agree"}, "clean": {"rev-vdW-DF2": -0.16, "r²SCAN+rVV10": -0.45, "optB88-vdW": -0.08, "RPBE": 0.93}}, "top_above_the_products_eV": {"covered": {"rev-vdW-DF2": 0.62, "r²SCAN+rVV10": 0.63, "optB88-vdW": 0.65, "RPBE": 0.55, "range": "0.10 eV, 16% of their mean size (0.03 eV without RPBE)"}, "clean": {"rev-vdW-DF2": 0.86, "r²SCAN+rVV10": 0.91, "optB88-vdW": 0.91, "RPBE": 0.83}}, "reaction_energy_eV": {"covered": {"rev-vdW-DF2": -0.12, "r²SCAN+rVV10": -0.18, "optB88-vdW": -0.04, "RPBE": 0.2, "range": "0.38 eV, 281% of their mean size (0.14 eV without RPBE)", "signs": "differ, but only by RPBE's"}, "clean": {"rev-vdW-DF2": -0.23, "r²SCAN+rVV10": -0.36, "optB88-vdW": -0.16, "RPBE": 0.07}}, "rise_of_the_top_from_the_clean_face_eV": {"rev-vdW-DF2": -1.5, "r²SCAN+rVV10": -1.64, "optB88-vdW": -1.56, "RPBE": -1.01, "range": "0.63 eV, 44% of their mean size (0.14 eV without RPBE)", "signs": "agree"}, "rates": {"about": "By transition-state theory, at kT/h over the highest in free energy of the top and the two sides, with no tunnelling, diffusion or count of equivalent paths. Where two fragments meet, a constant is per site, and is to be multiplied by both coverages. The adsorbate's atoms vibrate harmonically on a rigid slab, with imaginary modes and those under 50 cm⁻¹ raised to that, which understates the entropy of what is loosely bound. They leave out the layer's own vibrations and the entropy of its arrangements.", "°C": [200, 300, 400], "forward": {"rev-vdW-DF2_zero_point_change_to_the_top_eV": -0.11, "rev-vdW-DF2_prefactor_over_the_top_at_300_°C_per_s": "1.9e+12", "log10_rate_constant_per_s": {"rev-vdW-DF2": [8.1, 8.9, 9.4], "r²SCAN+rVV10": [8.6, 9.3, 9.7], "optB88-vdW": [6.9, 7.9, 8.6], "RPBE": [5.4, 6.6, 7.5], "range": [3.2, 2.7, 2.2], "range_without_RPBE": [1.7, 1.4, 1.1]}}, "backward": {"rev-vdW-DF2_zero_point_change_to_the_top_eV": -0.03, "rev-vdW-DF2_prefactor_over_the_top_at_300_°C_per_s": "6.5e+12", "log10_rate_constant_per_s": {"rev-vdW-DF2": [6.5, 7.6, 8.4], "r²SCAN+rVV10": [6.4, 7.6, 8.4], "optB88-vdW": [6.2, 7.4, 8.2], "RPBE": [7.2, 8.2, 8.9], "range": [1.0, 0.8, 0.7], "range_without_RPBE": [0.3, 0.2, 0.2]}}, "from_the_gas": {"about": "Of an ideal gas that is trapped at every collision, and then either leaves or takes this step, on 15 sites a nm². It assumes a free way to where the path begins, which may be a ready hole in the layer, so the real chance may be orders of magnitude lower.", "collisions_per_site_and_s_at_10_Pa": [12000.0, 11000.0, 10000.0], "log10_chance_per_collision_if_the_way_in_is_free": {"rev-vdW-DF2": [0.0, 0.0, 0.0], "r²SCAN+rVV10": [0.0, 0.0, 0.0], "optB88-vdW": [0.0, 0.0, 0.0], "RPBE": [-3.9, -4.2, -4.3], "range": [3.9, 4.2, 4.3], "range_without_RPBE": [0.0, 0.0, 0.0]}}}, "in_rev-vdW-DF2": {"apart": {"CH3CH2OH*": "O to 1 Ir", "CH2CH2OH*": "C to 1 Ir; O to 1 Ir", "H*": "H to 1 Ir"}, "along_the_path": {"before": {"eV_against_the_top_on_the_structures_mesh": -0.53, "parting_C1–H2_Å": 1.14, "bonded": "O to 1 Ir"}, "top": {"eV_against_the_top_on_the_structures_mesh": 0.0, "parting_C1–H2_Å": 1.61, "bonded": "C to 1 Ir; H to 1 Ir; O to 1 Ir"}, "after": {"eV_against_the_top_on_the_structures_mesh": -0.27, "parting_C1–H2_Å": 2.59, "bonded": "C to 1 Ir; H to 2 Ir; O to 1 Ir"}}, "at_the_top": {"bonds_to_the_slab_Å": {"C1–Ir(s)": [2.27], "H2–Ir(s)": [1.67], "O8–Ir(s)": [2.09]}, "own_bonds_Å": {"C1–H3": 1.1, "C1–H4": 1.1, "C1–C5": 1.5, "C5–H6": 1.11, "C5–H7": 1.1, "C5–O8": 1.45, "O8–H9": 1.0}, "bader_charge_e": 0.41, "bader_charges_e": {"C1": -0.14, "H2": 0.06, "H3": 0.17, "H4": 0.09, "C5": 0.43, "H6": 0.06, "H7": 0.09, "O8": -1.0, "H9": 0.65}, "work_function_eV": {"the_layer_alone": 8.29, "with_it": 7.05}, "wavenumbers_cm-1": "777i 130 176 232 276 359 409 445 493 677 772 889 898 1031 1095 1162 1205 1237 1350 1365 1407 1758 2824 2951 2958 3037 3193", "to_the_nearest_spectators_Å": ["H9–F(l) 1.79", "H3–F(l) 2.03", "H9–F(l) 2.15"], "structure_Å": "C1 0.00 0.00 2.36; H2 1.20 0.25 1.31; H3 -0.89 0.61 2.52; H4 0.82 0.45 2.94; C5 -0.15 -1.45 2.73; H6 0.75 -2.06 2.47; H7 -0.33 -1.54 3.81; O8 -1.31 -2.01 2.07; H9 -1.54 -2.94 2.37; Ir(s) 0.04 0.28 0.11; Ir(s) -1.33 -2.03 -0.03; F(l) -2.62 -4.30 1.93; F(l) -2.80 0.33 1.90; F(l) 0.03 -4.34 1.91"}}, "doubts": ["The barrier to getting through the layer from the gas has no estimate here, and may be what limits this step."], "run_times": ["a search for a fragment's layers with the learned potential PET-MAD (118 atoms): 2,085 s on 16 vCPUs (AMD EPYC).", "anneals by molecular dynamics, and relaxations with a learned potential, and not DFT (108 atoms): 127 s on one shared H100.", "relaxations with a learned potential, and not DFT (108 atoms): 1 s on one shared H100.", "rev-vdW-DF2 relaxation of a slab in our DFT code, 4 runs (108 atoms): 71 to 156 s each on 16 vCPUs (AMD EPYC).", "rev-vdW-DF2 single point on a slab in our DFT code, with a search for lower electronic states, 3 runs (108 to 117 atoms): 63 to 1,219 s each on 16 vCPUs (AMD EPYC, Intel Xeon).", "a search for a fragment's poses with the learned potential PET-MAD (105 atoms): 680 s on 16 vCPUs (AMD EPYC).", "a search for a step's saddles with the learned potential PET-MAD, 2 runs (105 to 117 atoms): 1,143 to 1,803 s each on 16 vCPUs (AMD EPYC, Intel Xeon).", "a search for a fragment's poses among spectators with the learned potential PET-MAD (117 atoms): 790 s on 16 vCPUs (Intel Xeon).", "rev-vdW-DF2 search for a saddle and its ends in our DFT code, with the learned potential PET-MAD choosing the steps (117 atoms): 3,437 s on 16 vCPUs (Intel Xeon).", "r²SCAN+rVV10 single point on a slab in our DFT code, with a search for lower electronic states, 2 runs (108 to 117 atoms): 243 to 305 s each on 16 vCPUs (AMD EPYC).", "optB88-vdW single point on a slab in our DFT code, with a search for lower electronic states, 2 runs (108 to 117 atoms): 67 to 194 s each on 16 vCPUs (AMD EPYC, Intel Xeon).", "RPBE single point on a slab in our DFT code, with a search for lower electronic states, 2 runs (108 to 117 atoms): 52 to 134 s each on 16 vCPUs (AMD EPYC, Intel Xeon).", "rev-vdW-DF2 force constants of an adsorbate by finite differences in our DFT code, 2 runs (117 atoms): 584 to 732 s each on 16 vCPUs (AMD EPYC)."]}